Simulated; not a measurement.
{"formula": "CaDyCuSe3", "space_group": "Cmcm", "property": "relaxed structure and formation energy", "method": {"name": "r²SCAN", "program": "our DFT code", "known_error": "On compounds of trivalent lanthanides with 4f in the core in our tests, it missed measured volumes by 1.5% and five formation enthalpies by 0.1 eV per atom on average. Its competing phases and elements may have used any of our builds. Put on one zero, their energies agreed within 0.13 meV per atom in nine of ten, but about one magnetic run in fifty ended in another state."}, "notes": ["A learned potential took the relaxation's first steps, and DFT finished it. No distortion of lower symmetry was looked for, except any that an order of spins or orbitals brings, so the crystal may be unstable against one.", "The hull is built from a list of measured and predicted phases of these elements, in the same method. Most of those were relaxed by a learned potential and then loosely by DFT, which in a few left the potential's cell as it was.", "A label such as Se1 counts that element's sites, in the structure's order.", "Dy is calculated as trivalent, with its 4f electrons held in the core, so their moment and levels are left out. Its PAW file is pslibrary's, regenerated with an added f projector that was set by agreement with VASP.", "Holding 4f in the core leaves false steps in formation energy from one lanthanide to the next. The energy above the hull mostly cancels these steps. A frozen 4f shell overstates the lanthanides' contraction. In our r²SCAN tests against measured cells, insulators' volumes were typically 2% too large with Pr or Nd and 1 to 2% too small with Dy to Tm, against 0.5% too large with Y, La or Lu.", "r²SCAN puts Cu's and Ag's filled d levels too high, so such a compound's gap is typically 0.6 to 1.1 eV too narrow, and can close."], "caution": "Some of these results are doubtful; see the notes after them.", "structure": {"cell": {"a": 3.988, "b": 13.174, "c": 10.594}, "sites": [["Ca", "4c", 0, 0.2433, 0.25], ["Dy", "4a", 0, 0, 0], ["Cu", "4c", 0, 0.5244, 0.25], ["Se", "4c", 0, 0.9126, 0.25], ["Se", "8f", 0, 0.3581, 0.573]], "relaxed_in": "r²SCAN", "before_relaxation": {"source": "a calculated one from the Alexandria database", "space_group": "Cmcm", "cell": {"a": 4.007, "b": 13.253, "c": 10.641}, "sites": [["Ca", "4c", 0, 0.2422, 0.25], ["Dy", "4a", 0, 0, 0], ["Cu", "4c", 0, 0.5243, 0.25], ["Se", "4c", 0, 0.9116, 0.25], ["Se", "8f", 0, 0.3574, 0.5724]]}}, "values": {"formation_energy_eV_per_atom": -1.74, "energy_above_hull_meV_per_atom": 0, "band_gap_eV": 1.29, "gap_is_direct": false, "least_direct_gap_eV": 1.51, "density_g_per_cm3": 6.0, "volume_Å3_per_atom": 23.19, "magnetic_order_without_4f_moments": "none", "dimensions_of_bonding": 3, "is_polar": false, "nearest_neighbours_Å": {"Cu–Se": 2.43, "Dy–Se": 2.84, "Ca–Se": 2.99}, "neighbours": {"Ca": "8 Se (2 at 2.99, 4 at 3.05 and 2 at 3.74 Å) and 3 Cu (2 at 3.51 and 1 at 3.70 Å) [1 more Se at 4.36 Å]", "Dy": "6 Se (4 at 2.84 and 2 at 2.89 Å) and 4 Cu at 3.33 Å [DySe₆ octahedron]", "Cu": "4 Se (2 at 2.43 and 2 at 2.48 Å) and 4 Dy at 3.33 Å [CuSe₄ tetrahedron, angles 101 to 112°]", "Se1": "2 Cu at 2.48 Å (107° apart), 2 Dy at 2.89 Å and 2 Ca at 2.99 Å", "Se2": "1 Cu at 2.43 Å, 2 Dy at 2.84 Å and 3 Ca (2 at 3.05 and 1 at 3.74 Å)"}, "shortest_distances_of_other_pairs_Å": {"Ca–Ca": 3.99, "Dy–Dy": 3.99, "Cu–Cu": 3.99}, "lowest_mixture_of_other_formulas": [{"formula": "Dy2Se3", "space_group": "Fddd", "share_of_atoms": 0.417, "formation_energy_eV_per_atom": -2.2, "structure_is_by_analogy": true}, {"formula": "CaSe", "space_group": "Fm-3m", "share_of_atoms": 0.333, "formation_energy_eV_per_atom": -2.324, "structure_is_from": "the Materials Project"}, {"formula": "Cu3Se2", "space_group": "P-42_1m", "share_of_atoms": 0.208, "formation_energy_eV_per_atom": -0.191, "structure_is_from": "the Materials Project"}, {"formula": "Cu", "share_of_atoms": 0.042}], "energy_above_that_mixture_meV_per_atom": -9}, "notes_on_the_results": {"notes": ["Through its 8 Se, Ca shares faces with 2 Ca, edges with 4 Ca, 6 Dy and 3 Cu, and corners with 4 Dy and 4 Cu. Through its 6 Se, Dy shares edges with 6 Ca, 2 Dy and 4 Cu, and corners with 4 Ca and 2 Dy (Dy–Se–Dy 133°). Through its 4 Se, Cu shares edges with 3 Ca and 4 Dy, and corners with 4 Ca and 2 Cu (Cu–Se–Cu 107°).", "The formation energy is relative to fcc Ca, hcp Dy (taken without spin, though weak 5d moments would lower that metal by about 20 meV per atom in r²SCAN with 4f frozen), fcc Cu and trigonal Se.", "Another structure of this formula, one from OQMD in space group Pnma, lies 1 meV per atom below the crystal, which counts as a tie, and has nearly the same volume.", "No moments survive from a start with parallel spins.", "The band gap is indirect, from Γ to the zone-boundary point k = (0, 1, 0). The least direct gap lies at the zone-boundary point k = (0, 1, 0). Here k is in the reciprocal axes of the conventional cell."]}, "run_times": {"relaxation_and_ground_state": ["The learned potential PET-OMat, first guess at the structure, which DFT may not use (12 atoms): 13 s on 4 vCPUs (AMD EPYC).", "Our DFT code, r²SCAN single point, 2 runs (12 atoms): 28 s (48 k-points, spin-polarised) and 46 s (180 k-points) on 4 vCPUs (Intel Xeon).", "Our DFT code, r²SCAN relaxation (12 atoms, 48 k-points, 6 steps): 32 s on 4 vCPUs (Intel Xeon).", "Our DFT code, r²SCAN single point with band energies, 2 runs (12 atoms, 48 k-points): 19 s (bands at 8 k-points) and 38 s (bands at 50 k-points) on 4 vCPUs (Intel Xeon).", "Together these used 12 vCPU-minutes."]}}